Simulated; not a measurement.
{"formula": "SrHfO3", "space_group": "Pm-3m", "property": "infrared spectrum", "method": {"name": "r²SCAN, from the harmonic vibrations at Γ and the Born charges", "program": "dft", "known_error": "In our tests of r²SCAN on 200 measured infrared and Raman lines of 41 crystals, half of the frequencies were within 1.6% and nine in ten within 7%, soft ones worst, but no intensity was compared with a measurement."}, "notes": ["By symmetry, the optical modes are 3T1u, seen in infrared spectra alone; and T2u, seen in neither.", "The lines are at their harmonic, transverse frequencies, and a negative one is imaginary. Stability away from Γ wasn't calculated. Intensities are areas, averaged over directions and for a mole of the formula as it's written. A relative one has the largest as 100, and is null where symmetry forbids the line. Only the main shares of the kinetic energy are given. A line with no motion named may still stretch bonds.", "The values leave out spin–orbit coupling.", "The remaining notes are on the crystal's structure and ground state.", "The gap in r²SCAN is typically 20 to 30% too narrow, by our tests."], "caution": "Some of these results are doubtful; see the notes after them.", "values": {"infrared_active_lines": 3, "strongest_line_cm-1": 589, "its_intensity_km_per_mol": 2508, "total_intensity_km_per_mol": 5754, "highest_polar_longitudinal_frequency_cm-1": 758, "lines": [{"frequency_cm-1": -14, "symmetry": "T1u", "relative_intensity": 58, "raman_active": false, "kinetic_energy": "Sr 58%, O 37%"}, {"frequency_cm-1": 150, "symmetry": "T2u", "relative_intensity": null, "raman_active": false, "kinetic_energy": "O 100%"}, {"frequency_cm-1": 193, "symmetry": "T1u", "relative_intensity": 71, "raman_active": false, "kinetic_energy": "O 49%, Hf 36%"}, {"frequency_cm-1": 589, "symmetry": "T1u", "relative_intensity": 100, "raman_active": false, "kinetic_energy": "O 98%", "motion": "stretches Hf–O"}]}, "structure": {"cell": {"a": 4.118}, "sites": [["Sr", "1a", 0, 0, 0], ["Hf", "1b", 0.5, 0.5, 0.5], ["O", "3c", 0, 0.5, 0.5]], "relaxed_in": "r²SCAN", "starting_structure": "a calculated one from the Materials Project"}, "ground_state": {"method": "r²SCAN", "program": "dft", "energy_above_hull_meV_per_atom": 39, "magnetic_order": "none"}, "notes_on_the_results": {"notes": ["The Born charges, as means over directions and each element's atoms, are 2.55 for Sr, 5.68 for Hf and −2.74 for O.", "The lowest vibration at Γ, at 14i cm⁻¹, is too near zero to tell whether the crystal would distort.", "The remaining notes are on the crystal's structure and ground state.", "The crystal lies 39 meV per atom above another structure of this formula, one from the Materials Project in space group Pnma."]}, "run_times": {"this_property": ["r²SCAN DFPT Γ-point phonons, permittivity and Born charges with their ground state (5 atoms, 128 k-points, 128-point k-mesh for the field's response in a reduced basis): 1.8 min on 4 vCPUs (AMD EPYC)."]}}